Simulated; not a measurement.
{"formula": "CuInGa4Se8", "space_group": "P-42m", "property": "band gap's change with temperature", "method": {"name": "the non-adiabatic theory of Allen, Heine and Cardona, with r²SCAN's electrons and harmonic phonons from displaced atoms in a supercell, and a learned potential's thermal expansion", "program": "VASP 6.6.1, with our DFT code for the Born charges, the electronic permittivity and the expansion's effect on the gap; UPET 0.3.1 for the learned potentials; phonopy 4.13.0 to test the phonons; and our own scripts for the force constants, the longest polar waves, Fröhlich's estimate and the expansion", "known_error": "In our tests on tetrahedral group IV, III–V and II–VI semiconductors, 12 slopes near 300 K were typically 12% off measurement, mostly too gentle, and 15 zero-point shifts 40% off (most against the values in Miglio et al., arXiv:2011.12765), mostly too large in size, but other crystals may err far more: in LiH the method missed nearly all of the gap's measured fall from 0 to 300 K."}, "notes": ["Each shift, and each change of the cell, is from the static crystal, whose atoms are at rest. A band edge's shift is positive upward in energy. The edges' wave vectors are the ground state's, and a real or warm crystal may order its valleys otherwise. Excitons, spin–orbit coupling and the phonons' anharmonicity are left out.", "The thermal expansion is by the quasi-harmonic approximation to first order, in the learned potential PET-OMAD, on a structure that the potential relaxed and DFT didn't. Its strains are put on the cell that is given, and DFT gives their effect on the gap.", "Such potentials' expansions are typically 10 to 20% off measurement, and sometimes far more, and they often err on which axis expands more.", "The phonons were calculated in one supercell, of 56 atoms and with one wave vector for its electrons, and interpolated to a mesh of 16×16×8, with a correction for longer polar waves.", "A broadening of the levels by 20 meV leaves the polar phonons' part of the slope unsure by about 20%, and usually too steep.", "The interpolation has the atoms' dipoles but not their quadrupoles, which overstates the piezoelectric coupling to sound, and can steepen the gap's fall by a few hundredths of a meV/K.", "The vibrations are calculated without rVV10, in the cell that was relaxed with it.", "The real gap of some compounds of Cu widens with warming. If this is such a crystal, even the slope's sign may be wrong. After our tests, and with our DFT code, this method gave PbTe +0.03 meV/K in all and −0.08 at a fixed lattice, against a measured +0.3 to +0.5 (quoted in arXiv:1809.02643).", "Fröhlich's binding, αħω, is what the field of the polar phonons alone would give a carrier at its band edge, and is only for comparison. Its mass is the square of the mean of √m over directions and over the edge's bands, a polar phonon's energy from the edge.", "The gap at 300 K is the ground state's gap plus the shift, so it has that gap's error.", "The remaining notes are on the crystal's structure and ground state.", "r²SCAN+rVV10 puts Cu's and Ag's filled d levels too high, so such a compound's gap is typically 0.6 to 1.1 eV too narrow, and can close."], "values": {"slope_at_300_K_meV_per_K": -0.54, "zero_point_shift_meV": -80, "shift_at_300_K_meV": -201, "change_from_0_to_300_K_meV": -121, "band_gap_at_300_K_in_r²SCAN+rVV10_eV": 0.53, "by_vibrations_at_a_fixed_lattice": {"slope_at_300_K_meV_per_K": -0.44, "zero_point_shift_meV": -68, "shift_at_300_K_meV": -168}, "by_thermal_expansion": {"slope_at_300_K_meV_per_K": -0.1, "zero_point_shift_meV": -12, "shift_at_300_K_meV": -33}, "valence_edge_at_a_fixed_lattice": {"at": "A", "slope_at_300_K_meV_per_K": 0.22, "zero_point_shift_meV": 40, "shift_at_300_K_meV": 87}, "conduction_edge_at_a_fixed_lattice": {"at": "Γ", "slope_at_300_K_meV_per_K": -0.23, "zero_point_shift_meV": -29, "shift_at_300_K_meV": -81}, "frohlich_coupling": {"hole": 1.1, "electron": 0.31}, "frohlich_binding_meV": {"hole": 30, "electron": 8}, "frohlich_mass_m_e": {"hole": 1.9, "electron": 0.14}, "mean_electronic_permittivity": 7.9, "mean_static_permittivity": 11.1, "mean_polar_phonon_meV": 27, "mean_phonon_meV": 19, "rms_displacement_along_one_axis_pm": {"Cu": {"0 K": 5.3, "300 K": 13.1}, "Ga": {"0 K": 4.4, "300 K": 10.3}, "Se": {"0 K": 4.3, "300 K": 10.1}, "In": {"0 K": 4.1, "300 K": 10.6}}, "volume_change_in_a_learned_potential_percent": {"0 K": 0.38, "300 K": 0.95}, "axes_change_at_300_K_in_a_learned_potential_percent": {"a": 0.15, "c": 0.64}}, "structure": {"cell": {"a": 5.459, "c": 11.344}, "sites": [["Cu", "1a", 0, 0, 0], ["In", "1b", 0.5, 0.5, 0.5], ["Ga", "4m", 0, 0.5, 0.2376], ["Se", "4n", 0.2212, 0.2212, 0.3729], ["Se", "4n", 0.2634, 0.2634, 0.8862]], "relaxed_in": "r²SCAN+rVV10", "starting_structure": "a calculated one, made by putting other elements into a structure from the Materials Project or the Crystallography Open Database and relaxing it with the learned potential PET-OMat"}, "ground_state": {"method": "r²SCAN+rVV10", "program": "our DFT code", "energy_above_hull_meV_per_atom": 8, "band_gap_eV": 0.73, "magnetic_order": "none"}, "notes_on_the_results": {"notes": ["A second learned potential, PET-MAD, gives its own expansion, likewise of a structure that it relaxed, which moves the gap by −11 meV at 0 K and −28 meV at 300 K, with a slope of −0.081 meV/K.", "Halving that mesh moves the shifts at 0 and 300 K by 8 and 0 meV, and the slope by 0.04 meV/K.", "In VASP's runs for the vibrations, the gap between the wave vectors of the ground state's edges is 0.74 eV before any shift."]}, "run_times": {"this_property": ["Our DFT code, r²SCAN single point (14 atoms, 64 k-points): 18 s on 4 vCPUs (Intel Xeon).", "Our DFT code, r²SCAN DFPT permittivity and Born charges with their ground state (14 atoms, 64 k-points, 216-point k-mesh for the density and further k-points of its own for the field's response): 2.4 min on 16 vCPUs (AMD EPYC).", "The learned potential PET-OMAD, relaxation, and quasi-harmonic phonons in supercells (14-atom unit cell): 2.1 min on 4 vCPUs (AMD EPYC).", "Our DFT code, r²SCAN+rVV10 single point, 7 runs (14 atoms, 128 k-points): 28 to 30 s each on 4 vCPUs, summing to 3.4 min.", "Our DFT code, r²SCAN+rVV10 single point with band energies, 9 runs (14 atoms, 64 k-points): from 22 s (bands at 10 k-points) to 26 s (bands at 15 k-points) on 4 vCPUs (Intel Xeon), summing to 3.7 min.", "The learned potential PET-MAD, relaxation, and quasi-harmonic phonons in supercells (14-atom unit cell): 1.8 min on 4 vCPUs (AMD EPYC)."]}}